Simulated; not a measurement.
{"formula": "Al3BC3", "space_group": "P6_3cm", "property": "elastic stiffness", "method": {"name": "r²SCAN, from the stresses under strains of about 1% with the atoms relaxed, at 0 K", "program": "dft", "known_error": "In our tests of r²SCAN on semiconductors and insulators without moments, the bulk modulus was typically 6% from the measured one (167 crystals), and the shear modulus 4%, mostly too high (57)."}, "notes": ["The constants are the independent ones, in Voigt's notation, with x along a and y in the plane of a and b.", "The first three moduli are a polycrystal's, as Hill's means of Reuss's and Voigt's bounds, and they give the sound speeds and the Debye temperature. The hydrostatic bulk modulus is a single crystal's, in the limit of zero pressure. The minimum conductivity is Cahill's estimate of what vibrations alone would carry in the same solid fully disordered, at high temperature, and isn't the crystal's.", "An elastically stable crystal can still have unstable vibrations.", "The remaining notes are on the crystal's structure and ground state.", "The gap in r²SCAN is typically 20 to 30% too narrow, by our tests."], "caution": "Some of these results are doubtful; see the notes after them.", "structure": {"cell": {"a": 5.901, "c": 15.854}, "sites": [["Al", "2a", 0, 0, 0], ["Al", "4b", "1/3", "2/3", 0.0288], ["Al", "6c", 0.3201, 0, 0.1442], ["Al", "6c", 0.3474, 0, 0.8894], ["B", "2a", 0, 0, 0.2767], ["B", "4b", "1/3", "2/3", 0.2608], ["C", "2a", 0, 0, 0.186], ["C", "2a", 0, 0, 0.3665], ["C", "4b", "1/3", "2/3", 0.1702], ["C", "4b", "1/3", "2/3", 0.3512], ["C", "6c", 0.3331, 0, 0.0169]], "relaxed_in": "r²SCAN", "starting_structure": "a calculated one from the Alexandria database"}, "values": {"bulk_modulus_GPa": 159, "shear_modulus_GPa": 66.8, "young_modulus_GPa": 176, "poisson_ratio": 0.32, "elastically_stable": true, "elastic_constants_GPa": {"C11": 301, "C12": 107, "C13": 59.8, "C33": 378, "C44": 29.2}, "density_g_per_cm3": 2.66, "hydrostatic_bulk_modulus_GPa": 159, "bulk_modulus_bounds_GPa": [159, 159], "shear_modulus_bounds_GPa": [52.3, 81.2], "universal_anisotropy_index": 2.8, "bulk_over_shear_modulus": 2.38, "young_moduli_along_x_y_z_GPa": [259, 259, 360], "linear_compressibilities_along_x_y_z_per_TPa": [2.16, 2.16, 1.96], "longitudinal_sound_speed_km_per_s": 9.65, "transverse_sound_speed_km_per_s": 5.01, "mean_sound_speed_km_per_s": 5.6, "debye_temperature_K": 742, "minimum_lattice_thermal_conductivity_W_per_m_K": 2.2}, "measured": ["Measured on Al3BC3 (phase not stated): Young's modulus 163 GPa (ceramic).", "Measured on Al3BC3 (phase not stated): bulk modulus 123 GPa (ceramic).", "Measured on Al3BC3 (phase not stated): density 2.58 g/cm³ (ceramic).", "Measured on Al3BC3 (phase not stated): shear modulus 64 GPa (ceramic)."], "ground_state": {"method": "r²SCAN", "program": "dft", "energy_above_hull_meV_per_atom": 0, "magnetic_order": "none"}, "notes_on_the_results": {"notes": ["The crystal is so anisotropic that its polycrystal's shear modulus, and what follows from that, is only a rough guide."]}, "run_times": {"this_property": ["r²SCAN relaxation in a fixed cell for the elastic constants, 5 runs (42 atoms, 50 k-points): from 13 s (2 steps) to 34 s (4 steps) on 16 vCPUs (AMD EPYC), summing to 1.9 min."]}}